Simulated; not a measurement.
{"formula": "CsYCdF6", "space_group": "Imma", "property": "relaxed structure and formation energy", "method": {"name": "r²SCAN", "program": "dft", "known_error": "On oxides and halides in our tests, it missed measured formation enthalpies by 0.07 eV per atom and volumes by 1% on average. Its competing phases and elements may have used any of our builds. Put on one zero, their energies agreed within 0.13 meV per atom in nine of ten, but about one magnetic run in fifty ended in another state."}, "notes": ["The hull is built from a list of measured and predicted phases of these elements, in the same method. Most of those were relaxed by a learned potential and then loosely by DFT, which in a few left the potential's cell as it was.", "In our tests the cohesive energies of 22 transition metals missed by 0.4 eV per atom on average, and a compound carries its elements' errors in proportion.", "A label such as F1 counts that element's sites, in the structure's order.", "The formation energy is relative to bcc Cs, hcp Y (ferromagnetic in r²SCAN, unlike the real metal; the moments lower that metal by about 40 meV per Y atom), hcp Cd and F₂ molecules.", "Our list of phases has no other structure of this formula, so none was compared.", "The gap of a halide in r²SCAN is typically 25 to 35% too narrow, by our tests."], "values": {"formation_energy_eV_per_atom": -3.424, "energy_above_hull_meV_per_atom": 92, "cohesive_energy_eV_per_atom": 4.66, "band_gap_eV": 5.13, "gap_is_direct": false, "least_direct_gap_eV": 5.22, "density_g_per_cm3": 3.9, "volume_Å3_per_atom": 21.23, "magnetic_order": "none", "dimensions_of_bonding": 3, "is_polar": false, "nearest_neighbours_Å": {"Cd–F": 2.16, "Y–F": 2.16, "Cs–F": 2.9}, "neighbours": {"Cs": "9 F (1 at 2.90, 4 at 3.51 and 4 at 3.61 Å) [2 more F at 3.97 Å]", "Y": "6 F (4 at 2.16 and 2 at 2.19 Å) [YF₆ octahedron, angles 85 to 95°]", "Cd": "6 F (2 at 2.16 and 4 at 2.25 Å) [CdF₆ octahedron, angles 83 to 97°]", "F1": "2 Cd at 2.16 Å (133° apart) and 1 Cs at 2.90 Å", "F2": "2 Y at 2.19 Å (140° apart)", "F3": "1 Y at 2.16 Å, 1 Cd at 2.25 Å and 2 Cs at 3.51 and 3.61 Å"}, "shortest_distances_of_other_pairs_Å": {"Cd–Cd": 3.97}, "lowest_mixture_of_other_formulas": [{"formula": "CsY3F10", "space_group": "P6_3mc", "share_of_atoms": 0.518, "formation_energy_eV_per_atom": -4.297, "structure_is_by_analogy": true}, {"formula": "CsCdF3", "space_group": "Pm-3m", "share_of_atoms": 0.37, "formation_energy_eV_per_atom": -2.729, "structure_is_from": "the Materials Project"}, {"formula": "CdF2", "space_group": "Fm-3m", "share_of_atoms": 0.111, "formation_energy_eV_per_atom": -2.495, "structure_is_from": "the Materials Project"}], "energy_above_that_mixture_meV_per_atom": 92}, "structure": {"cell": {"a": 7.938, "b": 8.24, "c": 11.685}, "sites": [["Cs", "4e", 0, 0.25, 0.5712], ["Y", "4a", 0, 0, 0], ["Cd", "4c", 0.25, 0.25, 0.25], ["F", "4e", 0, 0.25, 0.3231], ["F", "4e", 0, 0.25, 0.9366], ["F", "16j", 0.2012, 0.0574, 0.1174]], "relaxed_in": "r²SCAN", "before_relaxation": {"source": "a calculated one from the Alexandria database", "space_group": "Imma", "cell": {"a": 8.062, "b": 8.368, "c": 11.763}, "sites": [["Cs", "4e", 0, 0.25, 0.5807], ["Y", "4a", 0, 0, 0], ["Cd", "4c", 0.25, 0.25, 0.25], ["F", "4e", 0, 0.25, 0.3272], ["F", "4e", 0, 0.25, 0.9389], ["F", "16j", 0.1987, 0.0533, 0.1197]]}}, "notes_on_the_results": {"notes": ["DFT reaches this structure both by itself and after a learned potential has taken the relaxation's first steps. No distortion of lower symmetry was looked for, except any that an order of spins or orbitals brings, so the crystal may be unstable against one.", "Through its 6 F, Y shares corners with 2 Y (Y–F–Y 140°) and 4 Cd. Through its 6 F, Cd shares corners with 4 Y and 2 Cd (Cd–F–Cd 133°). That count leaves out Cs.", "No moments survive from a start with parallel spins.", "The band gap is indirect, from the zone-boundary point k = (0, 0, 1) to Γ. The least direct gap lies at Γ. Here k is in the reciprocal axes of the conventional cell."]}, "run_times": {"relaxation_and_ground_state": ["The learned potential PET-MAD, first guess at the structure, which DFT may not use (18 atoms): 18 s on 4 vCPUs (AMD EPYC).", "r²SCAN single point, 3 runs (18 atoms): from 17 s (3×3×3 k-mesh, spin-polarised) to 31 s (5×5×5 k-mesh) on 4 vCPUs (Intel Xeon), summing to 73 s.", "r²SCAN relaxation, 2 runs (18 atoms): 20 s (16 k-points, 4 steps) and 31 s (3×3×3 k-mesh, 6 steps) on 4 vCPUs (Intel Xeon).", "r²SCAN single point with band energies (18 atoms, 3×3×3 k-mesh, bands at 54 k-points): 13 s on 16 vCPUs (Intel Xeon).", "r²SCAN single point with band energies (18 atoms, 3×3×3 k-mesh, bands at 8 k-points): 14 s on 4 vCPUs (Intel Xeon).", "Together these used 14 vCPU-minutes."]}}